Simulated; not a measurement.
{"formula": "Ta2V4Co3C3", "space_group": "C2/c", "property": "Bader charges", "method": {"name": "r²SCAN, with Bader's analysis of the density", "program": "our DFT code", "known_error": "In our tests on over 100 crystals, our DFT code's and VASP's mean charges of an element differed by 0.01 e in the median, and by about 0.3 e at most, in perchlorates, where our DFT code's match a calculation with all the electrons."}, "notes": ["Sites are numbered by element in the order of the structure's list, and are given only where an element's atoms differ by 0.05 e or more.", "A Bader charge is not an oxidation state: in a salt it's usually smaller, and in an alloy it also counts how the atoms share the space.", "Our own script averages the atoms' charges, and gives any maximum of the density on a bond between two like atoms of a non-metal or metalloid to those atoms.", "Electrons between the atoms, as in an electride, count as an atom's unless the density has a maximum there.", "The values leave out spin–orbit coupling.", "The remaining notes are on the crystal's structure and ground state.", "r²SCAN puts the magnetic metals Cr, Fe and Co too low in energy beside many of their compounds, so one that has been made can seem unstable, most of all where that element is among its competing phases.", "r²SCAN can give a metal moments that are too large, or that the real one lacks, and can choose the wrong order."], "structure": {"cell": {"a": 8.816, "b": 5.007, "c": 12.735, "beta": 103.53}, "sites": [["Ta", "8f", 0.0427, 0.0823, 0.8811], ["V", "8f", 0.1108, 0.4107, 0.0856], ["V", "8f", 0.2233, 0.4179, 0.4143], ["Co", "4e", 0, 0.4235, 0.25], ["Co", "8f", 0.2475, 0.1599, 0.2505], ["C", "4c", 0.25, 0.25, 0], ["C", "8f", 0.0827, 0.2472, 0.5004]], "relaxed_in": "r²SCAN", "starting_structure": "a calculated one from the Open Quantum Materials Database"}, "values": {"mean_charges_e": {"Ta": 1.39, "V": 1.21, "Co": -0.74, "C": -1.8}, "charges_of_unlike_sites_e": {"Co1": -0.8, "Co2": -0.72}, "mean_basin_volumes_Å3": {"Ta": 14.1, "V": 8.7, "Co": 14.3, "C": 10.3}}, "ground_state": {"method": "r²SCAN", "program": "our DFT code", "energy_above_hull_meV_per_atom": 54, "magnetic_order": "ferrimagnetic"}, "run_times": {"this_property": ["Our DFT code, r²SCAN single point with Bader charges (24 atoms, 363 k-points, spin-polarised): 5.1 min on 16 vCPUs (Intel Xeon)."]}}